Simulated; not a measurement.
{"formula": "SrCaNi2As2", "space_group": "P-3m1", "property": "orbital make-up of the electronic states", "method": {"name": "r²SCAN, with Löwdin's projections of the states", "program": "our DFT code", "known_error": "In our tests on 61 crystals, our DFT code and VASP agreed within 0.05 eV on a centre and 1 point on a share nine times in ten, but another choice of orbitals often changes a share by 10 to 60% of itself, and typically moves a centre by 0.1 eV, or by 0.3 for an early metal's d and 0.7 for a metal's p."}, "notes": ["Our DFT code projects the states on free atoms' orbitals, made orthogonal by Löwdin's method, and our own script averages over energy, so counts and shares are approximate.", "A shell's centre is the mean energy of the middle 80% of its filled states, over all its element's atoms, and its marks are the means around their 10% and 90% points. Its count includes its share of the bonds, so a formally empty shell has one too.", "Energies are from the Fermi level, and states are counted down to −12 eV, or −17 for As 4s and As 4p. A shell may have gaps between its marks, so its centre is a mean and needn't be a level. Weight in a distant band can pull a mark far out, and the centre too.", "Densities of states are of both spins, and are converged to about 5%, except beside narrow peaks and in dips. Those at the Fermi level are averaged over about 0.1 eV, so beside a steep edge they take in its tail.", "The rest of the states lies in shells that aren't named, such as most elements' outer s, or in no orbital, as between the atoms. Most metals' empty p shells aren't projected on, so their neighbours' counts and shares take in part of that weight.", "The empty d shells of Sr and Ca are projected on for the shares, and not for the counts.", "The d shells of Sr and Ca are wide enough to take in part of the neighbours' states, so their weight at the Fermi level can be too high."], "caution": "The crystal's structure or ground state is in some doubt; see the notes after the results.", "structure": {"cell": {"a": 4.022, "c": 8.73}, "sites": [["Sr", "1a", 0, 0, 0], ["Ca", "1b", 0, 0, 0.5], ["Ni", "2d", "1/3", "2/3", 0.261], ["As", "2d", "1/3", "2/3", 0.7388]], "relaxed_in": "r²SCAN", "starting_structure": "a calculated one from the Alexandria database"}, "values": {"filled_shells": {"Ni 3d": {"electrons_per_atom": 9.0, "centre_eV": -1.48, "lower_mark_eV": -3.2, "upper_mark_eV": -0.5}, "As 4s": {"electrons_per_atom": 1.7, "centre_eV": -11.06, "lower_mark_eV": -11.5, "upper_mark_eV": -8.7}, "As 4p": {"electrons_per_atom": 4.4, "centre_eV": -3.09, "lower_mark_eV": -4.7, "upper_mark_eV": -0.5}}, "states_at_the_fermi_level_per_eV_per_atom": 0.67, "mean_states_per_eV_per_atom_in_ranges_from_the_fermi_level": {"−1.5 to 0 eV": 1.53, "−0.3 to 0 eV": 0.9, "0 to 0.3 eV": 0.47, "0 to 1.5 eV": 0.34}, "shares_at_the_fermi_level_percent": {"Ni 3d": 56, "As 4p": 27, "Sr 4d": 6, "Ca 3d": 6, "As 4s": 1, "the rest": 5}, "states_at_the_fermi_level_per_eV_per_atom_of_its_element": {"Sr 4d": 0.24, "Ca 3d": 0.23, "Ni 3d": 1.12, "As 4s": 0.018, "As 4p": 0.54}}, "ground_state": {"method": "r²SCAN", "program": "our DFT code", "energy_above_hull_meV_per_atom": 11, "magnetic_order": "ferromagnetic", "kind_of_order_is_decided_in_this_method": false}, "notes_on_the_results": {"notes": ["Within 1.5 eV of the Fermi level the density of states, per eV and atom and averaged over about 0.1 eV, is highest (3.59) at −1.30 eV. It stays above half of that from −1.68 to −1.12 eV, which reaches beyond those 1.5 eV. Within 1.5 eV of the Fermi level it is lowest (0.19) at +0.65 eV.", "The remaining notes are on the crystal's structure and ground state.", "The magnetic order is undecided, since the lowest states are too close to rank with confidence. DFT often gives a metal weak moments that the real one lacks, so this one's may not be real."]}, "run_times": {"this_property": ["Our DFT code, r²SCAN single point with density of states, 4 runs (6 atoms, 2,888-point k-mesh for the density of states, spin-polarised): from 24 s (400 k-points) to 53 s (1,350 k-points) on 16 vCPUs (AMD EPYC), summing to 2.5 min.", "Of these, the runs added for the analysis of the shells (methods run: r²SCAN) used 22 vCPU-minutes.", "Of these, the runs added for the analysis of the Fermi level (methods run: r²SCAN) used 18 vCPU-minutes.", "A calculation may also rest on runs that weren't added for it."]}}